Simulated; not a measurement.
{"material": "amorphous SiO₂/largely crystalline HfO₂ with an oxide layer of Li", "family": "dipole layers between amorphous silica and largely crystalline hafnia", "design": {"dopant": "Li", "codopant": null, "share": 50}, "added_cations_1e14_per_cm2": {"Li": 7.26}, "method": "Learned potentials made this structure. NEP89 quenched the two films, and PET-MAD relaxed them, and then, with every mass set to 25 u, melted the middle of the stack at 5000 K, held it at 3200 K for 4.5 ps, cooled it to 1400 K in 9 ps and then to 100 K, and relaxed it. r²SCAN at 500 eV (PAW, Γ point, dipole correction) then relaxed it for up to 12 steps, towards 0.12 eV/Å. Atoms tagged 0 stayed where the potentials put them, and those tagged 2 moved as one body. The undoped stacks' and crystalline oxides' values were calculated beforehand in the DFT code, with the same PAW files. A threshold shift is the vacuum step of a blank, which is the same stack with a layer of HfO₂, less this stack's.", "check_against_measurements": "This method missed its check: for six elements, differences between mean shifts were 0.32 V off, where 0.25 was allowed and predicting no change gives 0.44. That supports a large change's direction, and not its size. The other quantities are unchecked. No measured shift was compared for Li.", "limits": "There is no silicon channel, gate metal or fixed charge, and the layer was put at the interface by hand. The potentials have no explicit long-range electrostatics. PET-MAD's energies favour large dipoles more than r²SCAN's do, so it probably exaggerates differences between layers. The slab's free faces can set its gap. The melt's height is fixed by an assumed volume for each oxide, which the added thickness mostly repeats.", "note": "This is one small glass. Its step scatters from glass to glass by 0.6 to 1.2 V, depending on the layer, so only the mean of many is a prediction. A state's shares are as the DFT code divides it among the atoms, and another division would give other shares.", "zero_of_the_shifts": "The blank only adds HfO₂ to HfO₂, which should shift nothing, yet its vacuum step lies 0.26 ± 0.05 V from that of the stack with no layer, for an unknown cause. So the zero of these shifts is unsure by about that much, and those from the blank were mostly more negative than the measured ones.", "threshold_shift_of_all_cells_V": {"mean": -0.852, "standard_error": 0.079, "cells": 126, "mean_from_the_stack_with_no_layer": -0.586}, "r2SCAN": {"vacuum_step_hafnia_less_silica_eV": -1.134, "slab_gap_eV": 4.321, "highest_filled_state_shares": {"Si": 0.01, "O": 0.95, "Hf": 0.03, "Li": 0.01}, "lowest_empty_state_shares": {"Si": 0.01, "O": 0.42, "Hf": 0.57, "Li": 0.0}, "threshold_shift_V": 0.513, "largest_force_left_eV_per_angstrom": 0.12, "dopants": {"Li": {"effective_coordination_number": 3.64, "oxygen_bond_angstrom": 1.979, "share_of_its_oxygens_on_Si": 0.65, "share_of_its_oxygens_on_Hf": 0.77}}, "Si_O_Si_bridges": 40, "oxygens_on_one_Si": 17, "O_O_bonds": 0}, "structure_from_the_learned_potentials": {"cell_angstrom": [10.5, 10.5, 28.0], "elements": "Si O O Si Si O O O O Si O O O Si O Si O Si O O O O Si O Si Si Si Si O O Si O O O Si Si Si Si O O O O Si O O O Si O O O O O O O O Si O O O O O O O O O Si O Si O Si O Si O O O Hf O O Hf O Hf Hf Hf O O Hf Hf O Hf O O O Hf O Hf O O O O O Hf Hf O O Hf O Hf O O O O O O Hf Hf O O Hf O O O O O Hf O Hf O O O Hf O Hf O O O Hf Hf O O Hf O O O O Li Li Li Li Li O Li O O Li Li O", "tags": "011110101110101011011100011100110011010010000101001111111101111000100001212211212121211222211211112122212211112111122122121122222212211212112121111111111111", "positions_angstrom": [[6.169, 8.598, 8.773], [3.126, 9.732, 12.432], [9.621, 3.296, 9.791], [2.387, 8.383, 12.719], [8.608, 5.37, 13.699], [3.147, 6.063, 7.014], [3.069, 5.168, 11.152], [7.966, 6.501, 6.271], [5.364, 8.212, 10.127], [9.954, 8.017, 12.606], [7.532, 4.147, 14.277], [3.481, 0.656, 8.434], [7.503, 6.615, 14.024], [1.668, 5.991, 7.704], [8.966, 8.948, 13.504], [1.436, 3.488, 6.405], [3.046, 8.176, 16.323], [9.489, 1.411, 12.137], [7.749, 8.847, 8.965], [3.498, 2.937, 16.647], [4.998, 1.142, 10.483], [2.02, 7.455, 11.465], [9.06, 3.06, 6.751], [9.16, 4.525, 7.395], [2.323, 1.757, 8.622], [9.876, 4.077, 11.214], [4.47, 4.956, 11.913], [1.839, 6.077, 10.691], [2.502, 4.258, 5.392], [5.231, 5.897, 5.614], [8.646, 7.709, 9.796], [8.689, 4.711, 12.119], [0.892, 1.212, 9.143], [1.892, 6.64, 9.184], [6.178, 7.521, 11.364], [0.438, 1.187, 14.542], [6.396, 6.218, 6.758], [3.99, 7.663, 15.142], [6.425, 4.864, 7.695], [9.197, 1.808, 7.784], [0.24, 8.689, 16.912], [5.918, 7.503, 7.614], [6.14, 3.351, 7.118], [2.119, 2.193, 7.069], [5.834, 2.175, 8.188], [2.965, 2.693, 9.806], [3.899, 4.96, 6.042], [6.306, 8.692, 12.464], [10.445, 3.09, 5.81], [4.702, 3.563, 6.369], [9.91, 6.514, 13.188], [3.464, 2.19, 12.438], [0.505, 5.211, 10.937], [10.364, 2.817, 12.122], [5.378, 6.271, 11.925], [4.099, 2.448, 10.997], [5.11, 3.719, 11.074], [9.31, 0.876, 10.568], [7.493, 2.953, 6.236], [4.325, 4.62, 13.47], [7.542, 6.94, 10.712], [9.725, 8.178, 10.962], [1.683, 2.208, 14.364], [9.209, 6.753, 8.602], [0.376, 6.528, 6.784], [5.028, 0.92, 8.852], [0.862, 8.548, 13.297], [9.854, 1.72, 9.267], [5.696, 10.062, 8.352], [9.309, 6.097, 7.154], [1.32, 4.409, 7.765], [5.287, 6.204, 17.208], [7.277, 10.036, 20.79], [6.975, 0.076, 15.274], [2.024, 2.3, 22.556], [5.528, 3.672, 21.081], [7.571, 8.422, 16.526], [1.555, 6.117, 18.176], [3.779, 6.255, 22.183], [4.034, 0.171, 17.295], [2.027, 3.67, 21.083], [3.544, 3.058, 14.455], [9.027, 8.922, 21.083], [5.493, 7.736, 17.922], [5.53, 5.11, 22.607], [7.413, 1.977, 18.498], [0.283, 7.52, 18.497], [7.276, 7.51, 20.599], [0.279, 6.257, 22.183], [0.274, 7.509, 20.599], [9.027, 7.551, 22.556], [9.254, 1.002, 18.238], [2.021, 9.759, 17.116], [5.529, 10.36, 22.606], [2.309, 4.598, 17.186], [1.753, 0.968, 18.198], [9.003, 8.649, 18.998], [9.197, 6.223, 17.94], [2.024, 7.55, 22.558], [1.074, 0.01, 15.451], [2.026, 8.921, 21.085], [7.279, 6.256, 22.182], [3.772, 7.509, 20.6], [9.622, 5.082, 15.081], [0.277, 1.007, 22.181], [0.277, 10.034, 20.793], [0.221, 2.253, 18.508], [7.599, 2.861, 16.692], [1.951, 8.742, 18.935], [4.883, 6.348, 15.619], [0.273, 2.258, 20.597], [4.077, 5.471, 17.909], [0.256, 3.704, 17.064], [8.82, 4.488, 16.871], [7.598, 7.418, 18.252], [9.027, 10.36, 22.607], [3.771, 2.258, 20.597], [7.363, 2.146, 14.64], [0.279, 4.786, 20.794], [2.028, 10.359, 22.607], [5.513, 2.816, 18.847], [5.525, 2.301, 22.552], [2.158, 3.371, 18.936], [5.808, 9.8, 16.734], [2.03, 5.108, 22.608], [3.778, 1.007, 22.181], [9.024, 2.301, 22.552], [3.778, 4.785, 20.793], [5.525, 7.551, 22.555], [9.028, 3.672, 21.081], [8.054, 1.507, 12.842], [7.278, 1.008, 22.179], [3.777, 10.034, 20.793], [8.932, 3.515, 18.923], [5.367, 2.286, 14.659], [5.527, 8.922, 21.082], [3.723, 1.976, 18.361], [7.273, 2.261, 20.596], [6.644, 0.157, 18.251], [7.21, 8.585, 14.296], [9.028, 5.11, 22.607], [9.624, 1.928, 15.085], [7.278, 4.787, 20.791], [2.169, 4.718, 15.225], [4.864, 10.063, 11.881], [0.038, 8.994, 15.011], [0.87, 5.947, 14.428], [3.214, 7.066, 18.794], [0.457, 3.599, 15.086], [3.155, 7.394, 13.797], [2.156, 0.841, 12.567], [5.17, 8.761, 14.968], [0.108, 0.568, 13.02], [9.124, 9.836, 17.456], [5.982, 5.299, 14.277], [6.807, 5.62, 17.36]]}, "structure_after_r2SCAN": {"cell_angstrom": [10.5, 10.5, 28.0], "elements": "Si O O Si Si O O O O Si O O O Si O Si O Si O O O O Si O Si Si Si Si O O Si O O O Si Si Si Si O O O O Si O O O Si O O O O O O O O Si O O O O O O O O O Si O Si O Si O Si O O O Hf O O Hf O Hf Hf Hf O O Hf Hf O Hf O O O Hf O Hf O O O O O Hf Hf O O Hf O Hf O O O O O O Hf Hf O O Hf O O O O O Hf O Hf O O O Hf O Hf O O O Hf Hf O O Hf O O O O Li Li Li Li Li O Li O O Li Li O", "tags": "011110101110101011011100011100110011010010000101001111111101111000100001212211212121211222211211112122212211112111122122121122222212211212112121111111111111", "positions_angstrom": [[6.169, 8.598, 8.773], [3.076, 9.654, 12.491], [9.591, 3.279, 9.785], [2.299, 8.308, 12.702], [8.63, 5.287, 13.677], [3.147, 6.063, 7.014], [2.986, 5.164, 11.213], [7.966, 6.501, 6.271], [5.338, 8.189, 10.099], [9.887, 7.976, 12.587], [7.634, 4.018, 14.531], [3.481, 0.656, 8.434], [7.444, 6.438, 13.974], [1.668, 5.991, 7.704], [8.885, 8.833, 13.545], [1.436, 3.488, 6.405], [2.902, 7.908, 16.207], [9.417, 1.326, 12.073], [7.749, 8.847, 8.965], [3.358, 2.636, 16.499], [4.98, 1.14, 10.478], [1.886, 7.471, 11.404], [9.06, 3.06, 6.751], [9.16, 4.525, 7.395], [2.323, 1.757, 8.622], [9.837, 4.014, 11.221], [4.416, 4.929, 11.911], [1.772, 6.058, 10.683], [2.502, 4.258, 5.392], [5.231, 5.897, 5.614], [8.618, 7.695, 9.786], [8.618, 4.567, 12.149], [0.892, 1.212, 9.143], [1.892, 6.64, 9.184], [6.14, 7.471, 11.323], [0.322, 0.989, 14.463], [6.396, 6.218, 6.758], [3.863, 7.412, 15.034], [6.425, 4.864, 7.695], [9.197, 1.808, 7.784], [0.064, 8.351, 16.758], [5.918, 7.503, 7.614], [6.14, 3.351, 7.118], [2.119, 2.193, 7.069], [5.834, 2.175, 8.188], [2.971, 2.739, 9.745], [3.899, 4.96, 6.042], [6.288, 8.631, 12.427], [10.445, 3.09, 5.81], [4.702, 3.563, 6.369], [9.842, 6.451, 13.086], [3.351, 2.141, 12.334], [0.442, 5.173, 10.933], [10.321, 2.724, 12.099], [5.316, 6.244, 11.896], [4.067, 2.446, 10.946], [5.061, 3.721, 11.032], [9.266, 0.831, 10.5], [7.493, 2.953, 6.236], [4.327, 4.493, 13.44], [7.506, 6.889, 10.667], [9.661, 8.195, 10.959], [1.619, 1.936, 14.258], [9.209, 6.753, 8.602], [0.376, 6.528, 6.784], [5.028, 0.92, 8.852], [0.788, 8.476, 13.306], [9.854, 1.72, 9.267], [5.696, 10.062, 8.352], [9.309, 6.097, 7.154], [1.32, 4.409, 7.765], [5.072, 5.887, 17.1], [7.068, 9.598, 20.63], [6.815, -0.128, 15.24], [1.814, 1.863, 22.396], [5.318, 3.234, 20.92], [7.376, 8.147, 16.44], [1.355, 5.77, 18.01], [3.57, 5.818, 22.023], [3.833, -0.134, 17.173], [1.818, 3.233, 20.923], [3.442, 2.902, 14.341], [8.817, 8.484, 20.923], [5.302, 7.412, 17.828], [5.321, 4.673, 22.446], [7.232, 1.66, 18.35], [0.066, 7.149, 18.316], [7.067, 7.072, 20.439], [0.07, 5.82, 22.023], [0.065, 7.072, 20.438], [8.818, 7.114, 22.396], [9.057, 0.654, 18.007], [1.824, 9.446, 17.03], [5.32, 9.923, 22.446], [2.093, 4.251, 17.041], [1.573, 0.625, 18.126], [8.803, 8.256, 18.845], [8.993, 5.867, 17.682], [1.815, 7.113, 22.398], [0.849, -0.184, 15.429], [1.817, 8.484, 20.924], [7.07, 5.819, 22.022], [3.563, 7.072, 20.44], [9.729, 4.989, 14.946], [0.068, 0.57, 22.021], [0.068, 9.597, 20.632], [0.002, 1.913, 18.33], [7.407, 2.523, 16.558], [1.742, 8.362, 18.786], [4.723, 6.092, 15.511], [0.064, 1.821, 20.436], [3.852, 5.153, 17.771], [0.09, 3.369, 16.872], [8.658, 4.159, 16.517], [7.402, 7.024, 18.116], [8.818, 9.922, 22.446], [3.562, 1.821, 20.437], [7.232, 1.873, 14.563], [0.07, 4.348, 20.633], [1.819, 9.922, 22.447], [5.317, 2.506, 18.727], [5.315, 1.864, 22.392], [1.958, 3.024, 18.777], [5.603, 9.491, 16.676], [1.821, 4.671, 22.448], [3.568, 0.57, 22.021], [8.815, 1.864, 22.392], [3.568, 4.348, 20.633], [5.316, 7.114, 22.394], [8.818, 3.235, 20.92], [7.956, 1.409, 12.729], [7.069, 0.571, 22.019], [3.567, 9.597, 20.633], [8.756, 3.128, 18.783], [5.286, 2.124, 14.455], [5.318, 8.485, 20.922], [3.529, 1.656, 18.217], [7.064, 1.824, 20.436], [6.42, -0.151, 18.174], [7.116, 8.408, 14.277], [8.819, 4.673, 22.446], [9.514, 1.788, 14.942], [7.069, 4.35, 20.63], [2.09, 4.478, 15.069], [4.822, 10.026, 11.95], [-0.141, 8.812, 14.967], [0.9, 5.855, 14.325], [2.99, 6.715, 18.629], [0.404, 3.431, 14.819], [3.028, 7.193, 13.678], [2.073, 0.765, 12.523], [5.045, 8.506, 14.858], [-0.003, 0.418, 12.919], [8.882, 9.451, 17.318], [5.984, 5.081, 14.327], [6.576, 5.278, 17.217]]}, "run_times": ["melt and quench of 2 cells with the learned potential PET-MAD, 64 runs (156 atoms): 1,979 to 5,468 s each on 4 vCPUs (AMD EPYC, Intel Xeon).", "r²SCAN relaxation, 126 runs (156 atoms): 79 to 797 s each on 16 vCPUs (AMD EPYC, Intel Xeon).", "HSE06 single point, 4 runs (156 atoms): 360 to 636 s each on 16 vCPUs (AMD EPYC, Intel Xeon)."]}